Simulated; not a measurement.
{"formula": "GdFeO3", "space_group": "Pnma", "property": "the optical frequencies, with the atoms that move in each", "method": {"name": "lattice dynamics at Γ, starting from the crystal as relaxed in r²SCAN0", "program": "our DFT code", "run_in": "r²SCAN0", "as_run": ["Our DFT code calculated the vibrations at Γ from displacements in r²SCAN0, for the relaxed crystal, in its magnetic order and averaged over that order's domains. The force constants come from a coarser k-mesh than usual, on which soft polar vibrations come out too soft."], "in_general": "The harmonic frequencies at the zone centre of the primitive cell are calculated in the ground state's own method and magnetic order, for a metal or an insulator. They leave out the longitudinal shift, anharmonicity and the rest of the zone, so they can't show that a crystal is stable. Against 15 or more crystals' measurements, r²SCAN's and HSE06's highest frequency was typically 2 or 3% off, more if soft. Our DFT code gives the force constants, or VASP the forces on displaced atoms, from which our own scripts take them. The scripts impose the crystal's symmetry and the acoustic sum rule, and find the modes."}, "structure": {"cell": {"a": 5.579, "b": 7.643, "c": 5.329}, "sites": [["Gd", "4c", 0.062, 0.25, 0.484], ["Fe", "4a", 0, 0, 0], ["O", "4c", 0.467, 0.25, 0.6008], ["O", "8d", 0.1998, 0.5526, 0.6982]], "relaxed_in": "r²SCAN0", "starting_structure": "a measured one from the Crystallography Open Database"}, "values": {"lowest_optical_vibration_at_Γ_in_cm⁻¹": 88, "highest_vibration_at_Γ_without_the_longitudinal_shift_in_cm⁻¹": 699}, "notes_on_the_results": {"notes": ["Our DFT code calculated the vibrations at Γ from displacements in r²SCAN0, for the relaxed crystal, in its magnetic order and averaged over that order's domains. The force constants come from a coarser k-mesh than usual, on which soft polar vibrations come out too soft.", "Optical vibrations at Γ in cm⁻¹, each with the element that has the largest share of its kinetic energy: 88 (86% Gd), 107 (81% Gd), 113 (98% Gd), 113 (97% Gd), 116 (81% Gd), 132 (97% Gd), 141 (90% Gd), 156 (88% Gd), 162 (99% Gd), 166 (41% O), 172 (59% Fe), 175 (80% Fe), 179 (36% Gd), 197 (49% Fe), 212 (95% Fe), 247 (95% O), 249 (51% Fe), 255 (89% O), 259 (63% O), 265 (66% Fe), 283 (69% Fe), 293 (99% O), 294 (55% Fe), 303 (62% O), 318 (60% Fe), 319 (83% Fe), 321 (80% Fe), 332 (97% O), 338 (100% O), 338 (67% O), 348 (58% O), 352 (81% O), 359 (83% O), 362 (59% Fe), 364 (96% O), 364 (99% O), 400 (80% O), 404 (98% O), 434 (100% O), 434 (83% O), 441 (100% O), 443 (100% O), 475 (100% O), 487 (99% O), 494 (100% O), 501 (97% O), 509 (95% O), 513 (98% O), 538 (98% O), 539 (98% O), 548 (100% O), 553 (98% O), 557 (82% O), 568 (98% O), 643 (98% O), 668 (100% O), 699 (100% O). In a polar crystal these are the transverse frequencies.", "Each element's frequency in cm⁻¹, if one of its atoms moved in every primitive cell, all in step, with the other atoms held, as a root mean square over sites and directions: Gd 150, Fe 281 and O 440. The root mean square of all the frequencies at Γ, with the three acoustic ones as zero, is 369 cm⁻¹."]}, "run_times": {"this_calculation": ["Our DFT code, r²SCAN0 finite-difference Γ-point phonons with their ground state (20 atoms, 24 k-points, spin-polarised): 89 min on 32 vCPUs (AMD EPYC)."]}}